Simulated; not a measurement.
{"formula": "Ag2ZnIn", "space_group": "P4mm", "property": "plasma frequency and Fermi velocity", "method": {"name": "r²SCAN", "program": "The DFT code and BoltzTraP2 26.3.1", "known_error": "In our tests on 28 metals, its plasma frequencies missed the measured ones by 13% in the median and were mostly too high, most of all in the magnets Fe and FeSn, at 1.7 and 2.6 times the measured."}, "notes": ["BoltzTraP2 interpolated the bands from 630 irreducible k-points. The sums over the Fermi surface are at 300 K, without spin–orbit coupling. The plasma frequency is Drude's, unscreened. All electrons are taken to have one mean free path λ, which isn't calculated. Correlations that make electrons heavier are left out."], "structure": {"cell": {"a": 3.506, "c": 5.904}, "sites": [["Ag", "1a", 0, 0, 0], ["Ag", "1b", 0.5, 0.5, 0.2555], ["Zn", "1a", 0, 0, 0.4623], ["In", "1b", 0.5, 0.5, 0.7438]], "relaxed_in": "r²SCAN", "starting_structure": "a calculated one from the Alexandria database"}, "values": {"plasma_frequency_eV": 8.12, "rms_fermi_velocity_1e5_m_per_s": 13.4, "resistivity_times_mean_free_path_1e-16_ohm_m2": 10.3, "lowest_plasma_frequency_eV": 7.65, "highest_plasma_frequency_eV": 8.34, "resistivity_times_mean_free_path_along_best_axis_1e-16_ohm_m2": 9.84, "resistivity_times_mean_free_path_along_worst_axis_1e-16_ohm_m2": 11.5}, "ground_state": {"method": "r²SCAN", "program": "dft", "energy_above_hull_meV_per_atom": 59, "magnetic_order": "none"}, "notes_on_the_results": {"notes": ["The plasma frequency is 8.34 eV in the ab plane and 7.65 along c, with a root mean square of 8.12. On their own k-mesh, these sums have 0.25 states per eV and atom at the Fermi level.", "The resistivity times λ is 9.84 × 10⁻¹⁶ Ω m² in the ab plane and 11.5 along c, with a harmonic mean of 10.3."]}, "run_times": {"this_property": ["r²SCAN single point with band energies, 5 runs (4 atoms, 640 k-points): from 14 s (bands at 105 k-points) to 39 s (bands at 630 k-points) on 4 vCPUs (Intel Xeon), summing to 1.9 min.", "BoltzTraP2, band interpolation and Boltzmann transport, 3 runs (4 atoms, 4 bands): from 7 s (252 irreducible k-points) to 9 s (630 irreducible k-points) on 4 vCPUs (AMD EPYC), summing to 24 s.", "Together these used 9.4 vCPU-minutes."]}}